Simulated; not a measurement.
{"property": "core-level binding energies and their shifts (XPS)", "surface": "bare α-Al₂O₃(0001)", "species": "CO2 (carbon dioxide), adsorbed whole. Its C is bonded to 1 O of the surface; 2 of its O are each bonded to 1 Al of the surface.", "structure_from": "r²SCAN+rVV10 in our DFT code relaxed it, after a search with a learned potential. It's the lowest structure found in which the adsorbate stays whole, and its reactions, which may lead lower, weren't searched for. In that functional it lies at -1.56 eV from the clean slab and the free adsorbate.", "series": ["Core levels after adsorption of oxidants on bare α-Al₂O₃(0001), changing the oxidant", "Core levels after adsorption of CO2 on bare oxides, changing the oxide", "Core levels after adsorption of CO2 on α-Al₂O₃(0001), changing how the surface is ended"], "slab": "The slab was cut from the bulk crystal, with 4 Al–O₃–Al layers, of which the lowest is held. Its back is bare and relaxed. Here its cell has 56 Al, 86 O and C in all, on 1.37 nm², which makes 0.73 of the added species per nm².", "definition": "A binding energy is the energy that takes one electron out of that atom's core shell, with the other electrons relaxed and the nuclei held, as in the main line of an X-ray photoelectron spectrum (XPS). It counts from the clean face's vacuum level, with the substrate's own lines held where they are on the clean face, as spectra are aligned in practice. A measured spectrum counts from the sample's Fermi level, and so lies several eV lower, so it's the distances between the lines here, the substrate's included, that compare with one. A shift is this line less the other, so that a positive one is a higher binding energy. Its initial-state part is the change in the depth of the shell's Kohn–Sham level without a hole, and its final-state part is the rest, which is negative where the hole is better screened. Satellites, multiplets and vibrations are left out.", "method": "Plane-wave PAW DFT in VASP 6.6.1, in r²SCAN, HSE06 and PBEsol, all on that one structure, with a cutoff of 450 eV, real-space projectors, Gaussian smearing of 0.05 eV, the Γ point, and the Coulomb kernel cut off across the vacuum. The PAW files are Al_GW, O and C. Each energy is the difference of two self-consistent total energies, with and without the hole (ΔSCF). The hole is spherical and has no spin, and the rest of the core is frozen. The runs have no spin. The electron leaves the slab. Our own classical correction turns the thin slab, with a hole in every cell, into a thick solid with one hole. It treats the hole as a charge in a layered dielectric (after Komsa and Pasquarello, Phys. Rev. Lett. 110, 095505, 2013), whose permittivity is the slab's own answer to a field in r²SCAN. With a hole the bands' fillings are held, with few or no empty bands, so VASP's warnings of too few bands and of their order are expected. The energy is minimised until a step gains under 3 meV, or for at most 16 steps (twice, if those still gain over 30), in PBEsol from the ground state's orbitals, and then in each other functional from the last one's. That aims at the state which grows out of the ground state, though where the hole pulls an empty level down, electrons can drift into it. Charges are Bader's, from critic2, and count the hole's own. They're only a rough guide to a shift, since a hole makes its atom's basin swell, and the border between two atoms of one element moves easily. So a species' gain of Bader electrons overstates what the hole draws from the slab, most of all where its atom is bonded to the surface. A bond here is a distance within about 0.4 Å of the sum of two covalent radii.", "scale": "The calculation gives only differences, so each functional is made to match one measured line of each element, which no shift depends on: O 1s at 539.9 eV in H2O gas (as given by Ozaki et al., 2016); C 1s at 290.84 eV in CH4 gas (as given by Wang and Chong, 2025); Al 2p3/2 at 72.7 eV from the Fermi level in aluminium (as given by Preobrajenski et al., 2021), with HSE06 made to match r²SCAN on AlCl3 gas instead. ", "known_errors": "Our lab check was on OH, water and small molecules on oxides, half of them on TiO₂. r²SCAN missed 14 measured shifts between two lines of one element in one sample by 0.30 eV on average, or 11% of their mean size (HSE06 by 0.31 eV and PBEsol by 0.29 eV), and by 1.1 at most, and had the right sign in 14 of the 14 of 0.2 eV or more. It missed 4 distances between lines of unlike elements by 0.34 eV on average, or 0.16% (HSE06 by 0.26 eV and PBEsol by 0.53 eV), and by 0.5 at most. That met our own marks. The scale of Al is set in a metallic crystal, and carries over to other materials less well. On such scales r²SCAN's binding energies of gases were off from measurements by -0.1 to +0.1 eV for Sn, -1.2 to -0.3 eV for Ti, -1.1 to -0.3 eV for Cr, +0.3 to +0.4 eV for Fe and +0.2 to +0.9 eV for Co (at most 0.3%), and no other element was tested. A distance between such a line and another element's has that error too, and shifts between like compounds should be surer. On the molecules by which we chose the PAW files, r²SCAN's shifts differed on average from those of all-electron PySCF, whose whole core relaxes, by 0.03 eV for O (2%; 8 molecules; 0.05 eV in the final-state part alone), 0.05 eV for C (1%; 10 molecules; 0.03 eV in the final-state part alone) and 0.15 eV for Al (6%; 6 molecules; 0.09 eV in the final-state part alone). In tests on a few insulators and semiconductors, a line moved by 0.03 eV on average and 0.16 at most with the holes twice as far apart, at the same coverage (21 holes, in PBEsol); by 0.03 eV on average and 0.10 at most with a thicker slab (9 holes, in PBEsol); by 0.01 eV on average and 0.08 at most with a finer k-mesh (15 holes, in PBEsol); by 0.03 eV on average and 0.13 at most with a cutoff of 600 eV and exact projectors (9 holes, in r²SCAN). Between our thin slabs of one compound, the distance of the substrate's own lines from each other varies by up to about 0.4 eV (0.7 in SrTiO₃). No shift of a surface species from a free molecule was checked against measurements, and such a one also has the error of the face's vacuum level. The lines are for this coverage, and include the field of the species in the other cells. In three PBEsol tests outside metals, a quarter of the coverage moved a line by 0.14 to 0.37 eV, or 14 to 27% of the species' change to the vacuum level. A line also depends on its structure: bonds 0.02 Å shorter moved one molecule's Hf 4f by 0.22 eV.", "substrate": {"about": "Its own lines are of a hole on one atom near the clean slab's middle, which is only 3 Å under its outermost atoms, moved by their initial-state shifts to the mean of that element's atoms there.", "binding_energy_eV": {"Al 2p3/2": {"r²SCAN": 78.69, "HSE06": 78.57, "PBEsol": 78.47}, "O 1s": {"r²SCAN": 535.34, "HSE06": 535.24, "PBEsol": 535.46}}, "electronic_permittivity_in_the_slab's_middle_in_r²SCAN": 3.2, "change_of_the_vacuum_level_from_the_clean_face's_in_r²SCAN_eV": 0.22}, "lines": [{"line": "O 1s", "atom": "O1", "which_is": "O in CO2, bonded to C, and to Al of the surface", "atoms_like_it_with_itself": 2, "bond_lengths_ang": {"C": [1.23], "surface Al": [2.01]}, "height_over_the_clean_face's_outermost_heavy_atom_ang": 1.8, "binding_energy_eV": {"r²SCAN": 538.22, "HSE06": 538.17, "PBEsol": 538.23}, "shifts": [{"from": "the substrate's own line", "eV": {"r²SCAN": 2.88, "HSE06": 2.93, "PBEsol": 2.77}, "initial-state_part_in_r²SCAN_eV": 2.16, "final-state_part_in_r²SCAN_eV": 0.72}, {"from": "free CO2's O bonded to C", "eV": {"r²SCAN": -3.22, "HSE06": -3.25, "PBEsol": -3.19}, "initial-state_part_in_r²SCAN_eV": -1.21, "final-state_part_in_r²SCAN_eV": -2.01}], "in_r²SCAN": {"bader_charge_without_and_with_the_hole_e": [-1.29, -0.73], "species'_gain_of_bader_electrons_with_the_hole": 0.3, "correction_for_the_hole's_images_already_included_eV": 2.35}}, {"line": "C 1s", "atom": "C2", "which_is": "C in CO2, bonded to 2 O, and to O of the surface", "atoms_like_it_with_itself": 1, "bond_lengths_ang": {"O": [1.23, 1.28], "surface O": [1.39]}, "height_over_the_clean_face's_outermost_heavy_atom_ang": 1.3, "rerun": "So r²SCAN and HSE06 were run again from r²SCAN's own ground state, which stops sooner, with less of that transfer, and those are the values here. Where a transfer is real, the first value may be the better one. PBEsol's correction for the images takes the new dipole too. At first r²SCAN gave 295.69 eV.", "doubt": "Its energy was slow to settle, probably as electrons drifted into a level that the hole pulls down. So every functional's value may include some or all of that transfer, and a measured line may be split, or lie higher. ", "binding_energy_eV": {"r²SCAN": 295.84, "HSE06": 296.14, "PBEsol": 295.56}, "shifts": [{"from": "free CO2's C bonded to 2 O", "eV": {"r²SCAN": -1.79, "HSE06": -1.77, "PBEsol": -1.82}, "initial-state_part_in_r²SCAN_eV": 0.8, "final-state_part_in_r²SCAN_eV": -2.59}], "in_r²SCAN": {"bader_charge_without_and_with_the_hole_e": [2.28, 0.97], "species'_gain_of_bader_electrons_with_the_hole": 0.79, "correction_for_the_hole's_images_already_included_eV": 2.28}}, {"line": "O 1s", "atom": "O3", "which_is": "surface O bonded to 3 Al, and to C of the species", "atoms_like_it_with_itself": 1, "bond_lengths_ang": {"Al": [1.89, 1.92, 2.16], "species C": [1.39]}, "height_over_the_clean_face's_outermost_heavy_atom_ang": 0.0, "binding_energy_eV": {"r²SCAN": 538.43, "HSE06": 538.41, "PBEsol": 538.45}, "shifts": [{"from": "the substrate's own line", "eV": {"r²SCAN": 3.09, "HSE06": 3.18, "PBEsol": 2.99}, "initial-state_part_in_r²SCAN_eV": 2.64, "final-state_part_in_r²SCAN_eV": 0.45}], "in_r²SCAN": {"bader_charge_without_and_with_the_hole_e": [-1.43, -0.84], "correction_for_the_hole's_images_already_included_eV": 2.22}}, {"line": "Al 2p3/2", "atom": "Al4", "which_is": "surface Al bonded to 3 O, and to O of the species", "atoms_like_it_with_itself": 1, "bond_lengths_ang": {"O": [1.71, 1.72, 1.74], "species O": [2.01]}, "height_over_the_clean_face's_outermost_heavy_atom_ang": 0.3, "binding_energy_eV": {"r²SCAN": 79.11, "HSE06": 79.06, "PBEsol": 78.97}, "shifts": [{"from": "the substrate's own line", "eV": {"r²SCAN": 0.42, "HSE06": 0.49, "PBEsol": 0.5}, "initial-state_part_in_r²SCAN_eV": -0.05, "final-state_part_in_r²SCAN_eV": 0.47}], "in_r²SCAN": {"bader_charge_without_and_with_the_hole_e": [2.48, 2.94], "correction_for_the_hole's_images_already_included_eV": 2.16}}, {"line": "Al 2p3/2", "atom": "Al5", "which_is": "surface Al bonded to 3 O, and to O of the species", "atoms_like_it_with_itself": 1, "bond_lengths_ang": {"O": [1.7, 1.7, 1.89], "species O": [1.87]}, "height_over_the_clean_face's_outermost_heavy_atom_ang": 0.5, "binding_energy_eV": {"r²SCAN": 79.65, "HSE06": 79.6, "PBEsol": 79.48}, "shifts": [{"from": "the substrate's own line", "eV": {"r²SCAN": 0.95, "HSE06": 1.02, "PBEsol": 1.0}, "initial-state_part_in_r²SCAN_eV": 0.48, "final-state_part_in_r²SCAN_eV": 0.47}], "in_r²SCAN": {"bader_charge_without_and_with_the_hole_e": [2.48, 2.93], "correction_for_the_hole's_images_already_included_eV": 2.19}}], "agreement_of_the_functionals": {"shifts_whose_sign_they_agree_on": 6, "shifts_whose_sign_they_disagree_on": 0, "their_mean_span": "0.10 eV, or 5% of the shifts' mean size"}, "clean_face's_top_atoms'_binding_energies_in_r²SCAN_eV": ["Al bonded to 3 O, 0.0 Å deep: 79.04", "O bonded to 3 Al, 0.1 Å deep: 535.48", "Al bonded to 6 O, 1.0 Å deep: 78.19", "Al bonded to 6 O, 1.3 Å deep: 78.65"], "structure": {"about": "In Å, with z along the outward normal. The atoms with lines are numbered, and the rest of the species and the slab's nearest atoms follow.", "cell_ang": [[12.576, 0.0, 0.0], [-6.288, 10.891, 0.0], [0.0, 0.0, 19.0]], "atoms": ["O1 0.00 0.00 0.00", "C2 -1.10 0.37 -0.42", "O3 -1.38 0.52 -1.77", "Al4 1.34 -0.44 -1.44", "Al5 -3.12 1.11 -1.30", "O -2.15 0.69 0.24", "O -3.28 2.69 -1.88", "O -4.29 0.03 -1.89", "O 1.21 1.17 -2.00", "O 0.17 -1.54 -2.05", "O 2.92 -1.03 -1.85", "Al -0.26 1.63 -2.87", "Al -1.19 -1.09 -3.21", "O -2.35 -1.90 -1.92", "O -0.70 3.09 -1.90", "O -0.07 0.15 -4.09", "O -1.71 2.04 -4.02", "O -2.77 -0.55 -4.04", "Al -4.80 3.12 -2.76", "O -5.92 2.03 -1.88", "Al 0.60 -3.09 -2.80", "Al -3.90 -1.49 -2.76", "Al 4.11 0.02 -2.72", "O -4.54 1.70 -4.05", "O 2.78 0.51 -4.07", "O 1.70 -2.14 -4.08", "Al -5.71 0.56 -3.04", "O 2.09 -3.50 -1.89", "O 3.77 1.57 -1.89", "Al 2.39 2.10 -3.07"]}, "run_times": ["the ground state of a slab in VASP, in PBEsol and then r²SCAN and then HSE06, with its answer to a field (143 atoms): 1,761 s on 16 vCPUs (AMD EPYC).", "a core hole of a slab in VASP, in PBEsol and then r²SCAN and then HSE06, 5 runs (143 atoms): 873 to 1,410 s each on 16 vCPUs (AMD EPYC, Intel Xeon).", "a core hole of a slab in VASP, in r²SCAN and then HSE06 (143 atoms): 1,851 s on 16 vCPUs (AMD EPYC)."]}